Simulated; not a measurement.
{"formula": "LiSmSn2", "space_group": "Cmcm", "property": "Mössbauer parameters", "of": {"nucleus": "119Sn"}, "method": {"name": "r²SCAN", "program": "our DFT code", "known_error": "In our tests its isomer shifts missed 27 measured ones by 0.12 mm/s on average, and its splittings were typically a quarter off, and too large for tin(II)."}, "notes": ["The parameters are for atoms at rest. Velocities are for the γ ray of 23.87 keV. The splitting has the sign of eQVzz, for the excited level's tabulated quadrupole moment Q of −132 mb (Stone, IAEA, INDC(NDS)-0833, 2021). A site's number counts its element's sites in the structure's order.", "The isomer shift is against CaSnO₃ or SnO₂, from the density at the nucleus by a straight line that is fitted to the measured shifts of 27 sites. How well it ranks similar crystals hasn't been tested. Any hyperfine field from the 4f moments of Sm is left out.", "Spin–orbit coupling is left out, which can move the gradients at and beside Sn. In our tests it moved some heavy elements' by next to nothing, and Bi's in Bi₂Se₃ by over half.", "Where the asymmetry is near 1, the signs and Vzz's axis say little.", "The remaining notes are on the crystal's structure and ground state.", "A real form can lie above another if it is made at high pressure or temperature. DFT can also misrank two forms, as r²SCAN puts rutile above anatase, and hcp Co above bcc.", "Sm is calculated as trivalent, with its 4f electrons held in the core, so their moment and levels are left out. Its PAW file is pslibrary's, regenerated with an added f projector that was set by agreement with VASP.", "The ground state's values with spin–orbit coupling are our DFT code's without it, plus the changes that VASP finds in r²SCAN, since our DFT code can't add it with our PAW files that hold 4f electrons in the core."], "caution": "The crystal's structure or ground state is in some doubt; see the notes after the results.", "values": {"sites": {"Sn1": {"isomer_shift_mm_per_s": 1.88, "quadrupole_splitting_mm_per_s": 0.82, "Vzz_1e21_V_per_m2": -8.71, "asymmetry": 0.92, "Vzz_axis": "along a"}, "Sn2": {"isomer_shift_mm_per_s": 2.06, "quadrupole_splitting_mm_per_s": 1.67, "Vzz_1e21_V_per_m2": -20.2, "asymmetry": 0.06, "Vzz_axis": "along b"}}, "mean_isomer_shift_mm_per_s": 1.97}, "structure": {"cell": {"a": 4.482, "b": 18.989, "c": 4.469}, "sites": [["Li", "4c", 0, 0.1752, 0.25], ["Sm", "4c", 0, 0.3916, 0.25], ["Sn", "4c", 0, 0.0444, 0.25], ["Sn", "4c", 0, 0.7502, 0.25]], "relaxed_in": "r²SCAN", "starting_structure": "a calculated one from the Materials Project"}, "ground_state": {"method": "r²SCAN", "program": "our DFT code", "energy_above_hull_meV_per_atom": 53, "magnetic_order_without_4f_moments": "none"}, "notes_on_the_results": {"notes": ["By Löwdin's projections, Sn1's valence shell holds 1.36 s and 3.04 p electrons, of which the p orbital along the axis of Vzz holds 1.14 electrons, and the two across it 0.95 each on average; Sn2's valence shell holds 1.45 s and 3.12 p electrons, of which the p orbital along the axis of Vzz holds 1.27 electrons, and the two across it 0.93 each on average. These counts move charge from anions to cations, so they compare only between sites with like neighbours, and to about 0.03 electron. In our tests such counts followed large changes of a gradient, but not always those of about 10%. In a few test crystals an s electron was worth about +3.6 mm/s of shift, and a p electron −0.4.", "The remaining notes are on the crystal's structure and ground state.", "Another structure of this formula, one built by analogy with a form of LiSmGe₂, in space group Pnma, lies 26 meV per atom below the crystal."]}, "run_times": {"this_property": ["Our DFT code, r²SCAN single point with electric field gradients, 2 runs (8 atoms): 13 s (1,008 k-points) and 17 s (1,944 k-points) on 16 vCPUs (AMD EPYC).", "Our DFT code, r²SCAN single point (8 atoms, 512 k-points): 33 s on 4 vCPUs (AMD EPYC).", "Together these used 10 vCPU-minutes."]}}